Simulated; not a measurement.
{"formula": "CoTiO3", "space_group": "R-3", "property": "the optical frequencies, with the atoms that move in each", "method": {"name": "lattice dynamics at Γ, starting from the crystal as relaxed in vdW-DF3-opt2", "program": "VASP 6.6.1", "run_in": "vdW-DF3-opt2", "as_run": ["VASP calculated the vibrations at Γ from displacements in vdW-DF3-opt2, for the relaxed crystal, in its magnetic order."], "in_general": "The harmonic frequencies at the zone centre of the primitive cell are calculated in the ground state's own method and magnetic order, for a metal or an insulator. They leave out the longitudinal shift, anharmonicity and the rest of the zone, so they can't show that a crystal is stable. Against 15 or more crystals' measurements, r²SCAN's and HSE06's highest frequency was typically 2 or 3% off, more if soft. Our DFT code gives the force constants, or VASP the forces on displaced atoms, from which our own scripts take them. The scripts impose the crystal's symmetry and the acoustic sum rule, and find the modes.", "caveats": ["The ground state's runs didn't search the filling of the open d or f shell, so a state of lower energy, perhaps with a gap, may have been missed."]}, "notes": ["VASP calculated the vibrations at Γ from displacements in vdW-DF3-opt2, for the relaxed crystal, in its magnetic order."], "values": {"lowest_optical_vibration_at_Γ_in_cm⁻¹": 132, "highest_vibration_at_Γ_without_the_longitudinal_shift_in_cm⁻¹": 646}, "structure": {"cell": {"a": 5.019, "c": 13.877}, "sites": [["Co", "6c", 0, 0, 0.1492], ["Ti", "6c", 0, 0, 0.3543], ["O", "18f", 0.0182, 0.3645, 0.9199]], "relaxed_in": "vdW-DF3-opt2", "starting_structure": "a measured one from the Crystallography Open Database"}, "notes_on_the_results": {"notes": ["Optical vibrations at Γ in cm⁻¹, each with the element that has the largest share of its kinetic energy: 132 (×2, 88% Co), 168 (92% Co), 216 (90% Ti), 229 (×2, 45% Ti), 262 (50% Co), 268 (×2, 95% O), 290 (×2, 78% O), 324 (×2, 55% Ti), 346 (56% O), 370 (99% O), 401 (×2, 95% O), 434 (×2, 72% O), 454 (96% O), 461 (69% O), 503 (×2, 87% O), 586 (×2, 87% O), 633 (96% O), 646 (99% O).", "Each element's frequency in cm⁻¹, if one of its atoms moved in every primitive cell, all in step, with the other atoms held, as a root mean square over sites and directions: Co 192, Ti 319 and O 432. The root mean square of all the frequencies at Γ, with the three acoustic ones as zero, is 374 cm⁻¹."]}, "run_times": {"this_calculation": ["VASP, vdW-DF3-opt2 forces in one displaced cell for Γ phonons, 10 runs (20 atoms, 500 k-points, spin-polarised): 1.7 to 2.7 h each on 16 vCPUs, summing to 21 h."]}}